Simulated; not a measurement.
{"formula": "Sr2CaGa2", "space_group": "P4/mbm", "property": "plasma frequency and Fermi velocity", "method": {"name": "r²SCAN", "program": "The DFT code and BoltzTraP2 26.3.1", "known_error": "In our tests on 28 metals, its plasma frequencies missed the measured ones by 13% in the median and were mostly too high, most of all in the magnets Fe and FeSn, at 1.7 and 2.6 times the measured."}, "notes": ["BoltzTraP2 interpolated the bands from 441 irreducible k-points. The sums over the Fermi surface are at 300 K, without spin–orbit coupling. The plasma frequency is Drude's, unscreened. All electrons are taken to have one mean free path λ, which isn't calculated. Correlations that make electrons heavier are left out.", "These are the figures of the magnetic order that is given, and can change much with that order."], "caution": "The crystal's structure or ground state is in some doubt; see the notes after the results.", "structure": {"cell": {"a": 8.208, "c": 4.858}, "sites": [["Sr", "4g", 0.1749, 0.6749, 0], ["Ca", "2b", 0, 0, 0.5], ["Ga", "4h", 0.3925, 0.8925, 0.5]], "relaxed_in": "r²SCAN", "starting_structure": "a calculated one from the Alexandria database"}, "values": {"plasma_frequency_eV": 2.63, "rms_fermi_velocity_1e5_m_per_s": 3.12, "resistivity_times_mean_free_path_1e-16_ohm_m2": 24.8, "lowest_plasma_frequency_eV": 2.5, "highest_plasma_frequency_eV": 2.87, "resistivity_times_mean_free_path_along_best_axis_1e-16_ohm_m2": 20.5, "resistivity_times_mean_free_path_along_worst_axis_1e-16_ohm_m2": 27.7, "spin_polarisation_of_current_percent": -4}, "ground_state": {"method": "r²SCAN", "program": "dft", "energy_above_hull_meV_per_atom": 67, "magnetic_order": "ferromagnetic", "kind_of_order_is_decided_in_this_method": false}, "notes_on_the_results": {"notes": ["The plasma frequency is 2.50 eV in the ab plane and 2.87 along c, with a root mean square of 2.63.", "The resistivity times λ is 27.7 × 10⁻¹⁶ Ω m² in the ab plane and 20.5 along c, with a harmonic mean of 24.8.", "The mean plasma frequency is 1.82 eV for the majority spin and 1.89 eV for the minority spin, which add in squares. In these sums the two spins have 0.55 and 0.33 states per eV and atom, with root-mean-square velocities of 2.74 and 3.67 × 10⁵ m/s. With one relaxation time, the current's spin polarisation is 4%, in favour of the minority spin.", "The remaining notes are on the crystal's structure and ground state.", "The crystal's relaxation moved far from the starting structure.", "The magnetic order is undecided, since no order with opposed spins was tried. DFT often gives a metal weak moments that the real one lacks, so this one's may not be real."]}, "run_times": {"this_property": ["r²SCAN single point with band energies, 7 runs (10 atoms, 252 k-points, spin-polarised): from 12 s (bands at 36 k-points) to 61 s (bands at 80 k-points) on 16 vCPUs, summing to 4.0 min.", "BoltzTraP2, band interpolation and Boltzmann transport, 4 runs (10 atoms, 16 bands): from 3 s (36 irreducible k-points) to 5 s (441 irreducible k-points) on 4 vCPUs (AMD EPYC), summing to 16 s.", "Together these used 65 vCPU-minutes."]}}